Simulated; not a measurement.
{"formula": "C20H14N4", "space_group": "P-1", "property": "Bader charges", "method": {"name": "r²SCAN+rVV10, with Bader's analysis of the density", "program": "our DFT code", "known_error": "In our tests on over 100 crystals, our DFT code's and VASP's mean charges of an element differed by 0.01 e in the median, and by about 0.3 e at most, in perchlorates, where our DFT code's match a calculation with all the electrons."}, "notes": ["Sites are numbered by element in the order of the structure's list, and are given only where an element's atoms differ by 0.05 e or more.", "A Bader charge is not an oxidation state: in a salt it's usually smaller, and in an alloy it also counts how the atoms share the space.", "Our own script averages the atoms' charges, and gives any maximum of the density on a bond between two like atoms of a non-metal or metalloid to those atoms.", "The remaining notes are on the crystal's structure and ground state.", "In a crystal of molecules, the gap in r²SCAN+rVV10 was typically 35 to 45% narrower than by G₀W₀ in our tests."], "structure": {"cell": {"a": 5.64, "b": 7.892, "c": 8.601, "alpha": 94.76, "beta": 106.38, "gamma": 96.07}, "sites": [["C", "2i", 0.0194, 0.2554, 0.3877], ["C", "2i", 0.0472, 0.8722, 0.8897], ["C", "2i", 0.0906, 0.7468, 0.7759], ["C", "2i", 0.113, 0.0024, 0.1704], ["C", "2i", 0.1543, 0.8775, 0.0585], ["C", "2i", 0.18, 0.134, 0.4466], ["C", "2i", 0.225, 0.0108, 0.3413], ["C", "2i", 0.2416, 0.6207, 0.2036], ["C", "2i", 0.4455, 0.5353, 0.2444], ["C", "2i", 0.4574, 0.2625, 0.8871], ["H", "2i", 0.0146, 0.6491, 0.5257], ["H", "2i", 0.0587, 0.6036, 0.2213], ["H", "2i", 0.208, 0.6508, 0.8209], ["H", "2i", 0.263, 0.138, 0.5769], ["H", "2i", 0.343, 0.9158, 0.3877], ["H", "2i", 0.3641, 0.176, 0.9487], ["H", "2i", 0.4671, 0.4244, 0.3103], ["N", "2i", 0.3061, 0.7507, 0.1195], ["N", "2i", 0.3679, 0.3907, 0.812]], "relaxed_in": "r²SCAN+rVV10", "starting_structure": "a measured one from the Crystallography Open Database"}, "values": {"mean_charges_e": {"C": 0.2, "H": 0.09, "N": -1.32}, "charges_of_unlike_sites_e": {"C1": -0.03, "C2": -0.01, "C3": -0.04, "C4": -0.01, "C5": 0.35, "C6": -0.03, "C7": -0.04, "C8": 0.31, "C9": 0.44, "C10": 1.05, "H1": 0.06, "H2": 0.16, "H3": 0.11, "H4": 0.07, "H5": 0.07, "H6": 0.1, "H7": 0.08, "N1": -1.36, "N2": -1.27}, "mean_basin_volumes_Å3": {"C": 10.8, "H": 6.3, "N": 13.1}}, "ground_state": {"method": "r²SCAN+rVV10", "program": "our DFT code", "energy_above_hull_meV_per_atom": 217, "magnetic_order": "none"}, "notes_on_the_results": {"notes": ["The remaining notes are on the crystal's structure and ground state.", "Its volume ends 5% smaller than in the measured structure from which it began. The calculation leaves out thermal and zero-point expansion."]}, "run_times": {"this_property": ["Our DFT code, r²SCAN+rVV10 single point with Bader charges (38 atoms, 112 k-points): 28 s on 16 vCPUs (AMD EPYC)."]}}